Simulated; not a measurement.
{"material": "amorphous SiO₂/largely crystalline HfO₂ with an oxide layer of 50% Nb and 50% Zr, at 10.9×10¹⁴ cations/cm²", "family": "thinner and thicker dipole layers between amorphous silica and largely crystalline hafnia", "design": {"dopant": "Zr", "codopant": "Nb", "share": 50, "cations": 12}, "added_cations_1e14_per_cm2": {"Nb": 5.44, "Zr": 5.44}, "method": "Learned potentials made this structure. NEP89 quenched the two films, and PET-MAD relaxed them, and then, with every mass set to 25 u, melted the middle of the stack at 5000 K, held it at 3200 K for 4.5 ps, cooled it to 1400 K in 9 ps and then to 100 K, and relaxed it. r²SCAN at 500 eV (PAW, Γ point, dipole correction) then relaxed it for up to 12 steps, towards 0.12 eV/Å. Atoms tagged 0 stayed where the potentials put them, and those tagged 2 moved as one body. The undoped stacks' and crystalline oxides' values were calculated beforehand in the DFT code, with the same PAW files. A threshold shift is the vacuum step of a blank, which is the same stack with a layer of HfO₂, less this stack's. The blank's layer has as many cations as this one. What HSE06 adds to the blank is taken from a blank with eight. No cell was tested for whether bonds still join the silica to the hafnia.", "check_against_measurements": "At this dose the method failed its check. With La, Al and Y, mean shifts from the blank were 0.37 V off, where predicting no shift gives 0.29, though the three came out in the measured order. From the stack with no layer, which wasn't the check's zero, they were 0.20 V off. The measured values were interpolated or scaled from other doses, and the other elements and quantities are unchecked at this one. No measured shift was compared for Nb. No measured shift was compared for Zr.", "limits": "There is no silicon channel, gate metal or fixed charge, and the layer was put at the interface by hand. The potentials have no explicit long-range electrostatics. PET-MAD's energies favour large dipoles more than r²SCAN's do, so it probably exaggerates differences between layers. The slab's free faces can set its gap. The melt's height is fixed by an assumed volume for each oxide, which the added thickness mostly repeats.", "note": "This is one small glass. Its step scatters from glass to glass by 0.6 to 1.2 V, depending on the layer, so only the mean of many is a prediction. A state's shares are as the DFT code divides it among the atoms, and another division would give other shares.", "zero_of_the_shifts": "The blank only adds HfO₂ to HfO₂, which should shift nothing, yet its vacuum step lies 0.41 ± 0.05 V from that of the stack with no layer, for an unknown cause. So the zero of these shifts is unsure by about that much, and those from the blank were mostly more negative than the measured ones. This layer's mean shift is negative from the blank and positive from the stack with no layer, so the calculation doesn't show which way it moves a threshold.", "threshold_shift_of_all_cells_V": {"mean": -0.252, "standard_error": 0.07, "cells": 127, "mean_from_the_stack_with_no_layer": 0.148}, "r2SCAN": {"vacuum_step_hafnia_less_silica_eV": -1.213, "slab_gap_eV": 3.214, "highest_filled_state_shares": {"O": 0.96, "Si": 0.0, "Hf": 0.04, "Nb": 0.0, "Zr": 0.0}, "lowest_empty_state_shares": {"O": 0.31, "Si": 0.0, "Hf": 0.04, "Nb": 0.6, "Zr": 0.06}, "threshold_shift_V": -0.71, "largest_force_left_eV_per_angstrom": 0.119, "dopants": {"Nb": {"effective_coordination_number": 4.64, "oxygen_bond_angstrom": 1.917, "share_of_its_oxygens_on_Si": 0.29, "share_of_its_oxygens_on_Hf": 0.43}, "Zr": {"effective_coordination_number": 5.3, "oxygen_bond_angstrom": 2.071, "share_of_its_oxygens_on_Si": 0.38, "share_of_its_oxygens_on_Hf": 0.38}}, "Si_O_Si_bridges": 38, "oxygens_on_one_Si": 20, "O_O_bonds": 0}, "structure_from_the_learned_potentials": {"cell_angstrom": [10.5, 10.5, 31.0], "elements": "O O O O O O Si O Si Si Si O O O O O Si Si Si O O O O O O Si Si Si O O O Si O O O O Si O O O O Si O O O O Si Si O O Si Si O O Si O O O O O Si Si Si Si O O O Si O O O Si O O Hf O O Hf Hf Hf O O O Hf O O O O Hf O O O Hf O O Hf O O O O Hf O Hf O O Hf O O O O O O Hf Hf Hf O Hf Hf O O O Hf Hf O Hf O O O Hf O Hf O O O O O O O O Hf Hf O O Hf Nb O O O Nb Zr Nb O O Nb O O Nb O Zr Zr Nb O Zr O O O Zr O O O Zr O O O O O O O O O O O O", "tags": "010001100100101110101101100111011110100001101111011100001100000110101010222211121121122122122121222111221222211122111111122211121211212121222211111111111111111111111111111111111111111", "positions_angstrom": [[2.609, 7.785, 8.264], [9.731, 6.908, 11.69], [5.663, 5.964, 8.481], [4.306, 8.141, 6.316], [8.296, 1.01, 6.152], [7.468, 3.197, 14.052], [6.611, 1.029, 11.848], [8.242, 5.737, 7.476], [5.286, 4.387, 8.414], [9.996, 5.289, 11.741], [10.488, 8.053, 6.43], [6.395, 3.799, 7.405], [3.436, 10.064, 11.607], [2.153, 3.563, 5.696], [4.938, 3.921, 9.916], [1.588, 0.388, 9.835], [2.876, 0.806, 10.745], [8.825, 5.439, 5.989], [2.67, 7.291, 9.814], [3.838, 4.085, 7.753], [4.093, 1.211, 9.705], [3.508, 4.22, 11.981], [0.274, 1.742, 5.985], [5.328, 1.841, 12.407], [4.805, 9.481, 15.469], [6.728, 1.001, 6.482], [0.624, 3.317, 6.23], [3.944, 0.331, 15.766], [7.979, 7.12, 9.589], [9.724, 9.949, 10.411], [6.477, 1.127, 8.11], [5.432, 0.442, 9.187], [9.044, 0.697, 15.68], [6.3, 0.137, 10.541], [5.596, 4.1, 19.571], [6.797, 8.0, 7.5], [0.682, 3.539, 9.426], [1.538, 8.068, 5.912], [9.853, 0.628, 8.18], [2.889, 5.972, 6.24], [6.051, 10.086, 6.058], [0.273, 5.527, 14.698], [10.322, 2.272, 10.003], [4.785, 4.361, 5.336], [5.192, 8.604, 12.974], [2.23, 3.283, 9.812], [3.825, 8.597, 12.111], [10.494, 0.681, 9.657], [9.567, 6.902, 5.692], [0.101, 4.823, 10.297], [5.501, 8.318, 14.552], [8.331, 3.05, 12.664], [9.976, 4.324, 5.66], [4.895, 9.647, 8.38], [7.15, 6.618, 8.293], [6.222, 2.207, 5.499], [3.572, 4.959, 22.172], [3.935, 7.761, 10.727], [7.487, 4.775, 5.226], [0.604, 3.731, 7.784], [3.409, 4.463, 6.218], [5.507, 8.925, 7.062], [6.265, 3.812, 5.785], [3.389, 4.286, 10.396], [7.617, 2.244, 11.468], [0.049, 7.833, 8.081], [0.366, 3.42, 17.937], [2.859, 7.511, 6.68], [2.843, 5.691, 9.808], [9.984, 9.557, 6.08], [7.137, 8.396, 14.837], [9.77, 0.587, 6.573], [8.911, 3.526, 23.759], [1.918, 8.777, 23.766], [7.162, 10.19, 24.245], [3.662, 1.131, 25.774], [10.346, 2.092, 22.001], [2.107, 0.195, 18.409], [1.874, 2.103, 21.866], [5.413, 2.278, 25.347], [8.123, 7.101, 19.785], [8.416, 4.527, 19.678], [3.667, 8.822, 25.725], [9.103, 1.484, 17.989], [5.268, 6.81, 18.692], [1.914, 6.055, 23.957], [7.164, 6.381, 25.769], [0.651, 7.443, 21.238], [7.163, 4.94, 24.243], [1.914, 3.527, 23.762], [2.764, 5.631, 19.555], [5.416, 3.524, 23.76], [3.663, 10.19, 24.248], [5.789, 6.347, 21.175], [8.913, 8.774, 23.763], [5.102, 8.136, 21.744], [0.165, 6.381, 25.771], [5.412, 0.803, 23.959], [7.164, 1.132, 25.769], [8.369, 3.208, 17.12], [10.06, 7.806, 19.474], [3.842, 9.427, 18.447], [8.912, 2.278, 25.344], [3.665, 3.572, 25.719], [2.525, 0.123, 16.466], [1.916, 7.526, 25.349], [1.914, 0.804, 23.958], [0.163, 1.132, 25.772], [3.665, 6.379, 25.77], [2.861, 6.949, 16.971], [3.273, 7.586, 21.175], [4.025, 2.279, 21.746], [0.163, 10.191, 24.247], [3.664, 4.94, 24.243], [1.78, 5.704, 21.35], [2.86, 2.227, 18.601], [5.391, 3.983, 21.644], [3.339, 7.465, 18.701], [8.922, 1.884, 19.998], [3.819, 9.948, 22.148], [1.727, 3.618, 20.584], [5.414, 7.527, 25.345], [1.914, 2.277, 25.347], [0.163, 8.823, 25.722], [5.484, 0.848, 21.377], [7.214, 10.354, 22.14], [7.282, 4.702, 22.164], [8.913, 0.802, 23.957], [1.87, 9.152, 21.423], [5.412, 8.775, 23.76], [9.068, 0.389, 21.405], [2.002, 0.565, 20.571], [5.414, 6.052, 23.954], [0.245, 10.047, 22.218], [7.161, 8.823, 25.719], [9.475, 7.295, 17.394], [7.164, 3.574, 25.721], [6.749, 2.373, 21.585], [0.16, 3.574, 25.718], [0.163, 4.942, 24.244], [8.914, 7.527, 25.348], [8.914, 6.054, 23.957], [9.344, 9.537, 20.033], [8.891, 3.613, 21.472], [6.712, 5.939, 19.512], [0.379, 5.751, 19.136], [9.577, 2.087, 13.159], [8.645, 4.495, 12.067], [7.41, 4.156, 15.706], [5.834, 10.004, 18.311], [9.078, 0.43, 13.94], [5.362, 1.266, 19.422], [5.762, 3.789, 16.454], [3.804, 2.639, 13.144], [0.25, 0.465, 18.008], [7.38, 0.218, 13.052], [7.834, 7.344, 16.354], [7.552, 0.369, 17.994], [9.467, 4.991, 17.935], [9.754, 8.012, 9.846], [1.97, 3.998, 18.692], [7.324, 5.877, 15.055], [3.608, 5.513, 15.722], [2.484, 1.822, 11.957], [1.294, 7.776, 10.598], [3.967, 3.891, 14.477], [4.857, 2.803, 18.062], [9.638, 4.874, 15.672], [0.032, 4.851, 22.082], [1.713, 5.211, 15.284], [0.683, 7.971, 12.884], [4.851, 6.899, 14.979], [0.425, 5.105, 13.072], [3.713, 1.209, 14.45], [1.545, 8.744, 19.277], [3.445, 4.285, 17.456], [7.466, 5.667, 17.485], [4.945, 1.048, 16.902], [10.376, 9.695, 13.4], [2.622, 8.042, 13.072], [5.73, 9.335, 20.342], [10.492, 7.131, 14.536], [6.806, 8.342, 17.423]]}, "structure_after_r2SCAN": {"cell_angstrom": [10.5, 10.5, 31.0], "elements": "O O O O O O Si O Si Si Si O O O O O Si Si Si O O O O O O Si Si Si O O O Si O O O O Si O O O O Si O O O O Si Si O O Si Si O O Si O O O O O Si Si Si Si O O O Si O O O Si O O Hf O O Hf Hf Hf O O O Hf O O O O Hf O O O Hf O O Hf O O O O Hf O Hf O O Hf O O O O O O Hf Hf Hf O Hf Hf O O O Hf Hf O Hf O O O Hf O Hf O O O O O O O O Hf Hf O O Hf Nb O O O Nb Zr Nb O O Nb O O Nb O Zr Zr Nb O Zr O O O Zr O O O Zr O O O O O O O O O O O O", "tags": "010001100100101110101101100111011110100001101111011100001100000110101010222211121121122122122121222111221222211122111111122211121211212121222211111111111111111111111111111111111111111", "positions_angstrom": [[2.609, 7.785, 8.264], [9.808, 6.892, 11.647], [5.663, 5.964, 8.481], [4.306, 8.141, 6.316], [8.296, 1.01, 6.152], [7.687, 3.013, 13.858], [6.766, 0.946, 11.744], [8.242, 5.737, 7.476], [5.286, 4.387, 8.414], [10.016, 5.273, 11.614], [10.488, 8.053, 6.43], [6.395, 3.799, 7.405], [3.463, 9.956, 11.532], [2.153, 3.563, 5.696], [4.964, 3.905, 9.91], [1.615, 0.347, 9.77], [2.901, 0.718, 10.7], [8.825, 5.439, 5.989], [2.73, 7.262, 9.799], [3.838, 4.085, 7.753], [4.131, 1.191, 9.712], [3.593, 4.086, 12.015], [0.274, 1.742, 5.985], [5.494, 1.764, 12.304], [5.141, 9.189, 15.401], [6.728, 1.001, 6.482], [0.624, 3.317, 6.23], [4.169, 0.014, 15.54], [7.991, 7.127, 9.585], [9.742, 9.964, 10.417], [6.477, 1.127, 8.11], [5.458, 0.419, 9.181], [9.364, 0.688, 15.443], [6.358, 0.028, 10.485], [5.897, 3.799, 19.309], [6.797, 8.0, 7.5], [0.724, 3.53, 9.403], [1.538, 8.068, 5.912], [9.853, 0.628, 8.18], [2.889, 5.972, 6.24], [6.051, 10.086, 6.058], [0.447, 5.395, 14.484], [10.374, 2.266, 9.994], [4.785, 4.361, 5.336], [5.374, 8.55, 12.834], [2.26, 3.267, 9.82], [3.976, 8.519, 12.024], [10.522, 0.678, 9.642], [9.567, 6.902, 5.692], [0.128, 4.856, 10.171], [5.785, 8.086, 14.354], [8.473, 2.983, 12.425], [9.976, 4.324, 5.66], [4.895, 9.647, 8.38], [7.15, 6.618, 8.293], [6.222, 2.207, 5.499], [3.875, 4.606, 21.876], [4.062, 7.717, 10.62], [7.487, 4.775, 5.226], [0.604, 3.731, 7.784], [3.409, 4.463, 6.218], [5.507, 8.925, 7.062], [6.265, 3.812, 5.785], [3.424, 4.241, 10.436], [7.736, 2.152, 11.257], [0.049, 7.833, 8.081], [0.664, 3.17, 17.59], [2.859, 7.511, 6.68], [2.864, 5.662, 9.885], [9.984, 9.557, 6.08], [7.416, 8.143, 14.582], [9.77, 0.587, 6.573], [9.214, 3.138, 23.469], [2.221, 8.389, 23.476], [7.464, 9.802, 23.954], [3.964, 0.743, 25.483], [10.651, 1.72, 21.72], [2.378, -0.112, 18.175], [2.161, 1.795, 21.591], [5.716, 1.89, 25.057], [8.47, 6.712, 19.541], [8.694, 4.168, 19.415], [3.97, 8.434, 25.434], [9.372, 1.216, 17.703], [5.573, 6.504, 18.38], [2.217, 5.667, 23.666], [7.467, 5.993, 25.478], [0.989, 7.105, 21.002], [7.466, 4.552, 23.953], [2.217, 3.139, 23.472], [3.082, 5.317, 19.295], [5.719, 3.136, 23.47], [3.965, 9.802, 23.958], [6.118, 6.067, 20.879], [9.216, 8.387, 23.472], [5.468, 7.865, 21.422], [0.467, 5.993, 25.48], [5.714, 0.415, 23.668], [7.466, 0.744, 25.479], [8.659, 2.981, 16.907], [10.377, 7.488, 19.243], [4.126, 9.141, 18.21], [9.215, 1.89, 25.054], [3.967, 3.185, 25.428], [2.753, -0.252, 16.222], [2.218, 7.138, 25.058], [2.216, 0.417, 23.668], [0.465, 0.745, 25.481], [3.968, 5.991, 25.479], [3.088, 6.679, 16.778], [3.639, 7.296, 20.834], [4.336, 1.931, 21.44], [0.466, 9.804, 23.957], [3.966, 4.552, 23.952], [2.053, 5.351, 21.068], [3.121, 1.927, 18.317], [5.678, 3.62, 21.362], [3.664, 7.176, 18.505], [9.205, 1.532, 19.736], [4.16, 9.604, 21.858], [2.024, 3.274, 20.285], [5.717, 7.139, 25.054], [2.216, 1.89, 25.056], [0.465, 8.435, 25.432], [5.789, 0.509, 21.043], [7.482, 9.948, 21.849], [7.561, 4.347, 21.87], [9.216, 0.414, 23.666], [2.196, 8.819, 21.169], [5.714, 8.387, 23.469], [9.354, 0.026, 21.132], [2.318, 0.23, 20.332], [5.717, 5.664, 23.664], [0.533, 9.674, 21.922], [7.464, 8.436, 25.429], [9.854, 6.978, 17.216], [7.466, 3.186, 25.43], [7.066, 2.009, 21.288], [0.463, 3.186, 25.427], [0.466, 4.554, 23.954], [9.217, 7.139, 25.057], [9.217, 5.666, 23.666], [9.59, 9.19, 19.747], [9.161, 3.234, 21.192], [7.013, 5.62, 19.236], [0.703, 5.375, 18.981], [9.795, 2.084, 12.855], [8.651, 4.468, 11.86], [7.671, 3.944, 15.536], [6.109, 9.694, 17.923], [9.345, 0.447, 13.696], [5.65, 0.954, 19.106], [6.057, 3.526, 16.273], [3.917, 2.416, 13.071], [0.526, 0.211, 17.794], [7.615, 0.157, 12.906], [8.238, 7.072, 16.057], [7.789, 0.149, 17.644], [9.769, 4.712, 17.731], [9.759, 8.023, 9.844], [2.247, 3.728, 18.412], [7.566, 5.663, 14.829], [3.81, 5.34, 15.486], [2.509, 1.708, 11.92], [1.377, 7.787, 10.599], [4.11, 3.52, 14.496], [5.101, 2.504, 17.806], [9.867, 4.705, 15.477], [0.332, 4.471, 21.798], [1.936, 5.111, 14.944], [0.88, 7.93, 12.785], [5.102, 6.66, 14.693], [0.461, 4.945, 12.887], [3.919, 0.81, 14.182], [1.826, 8.435, 19.03], [3.697, 4.017, 17.175], [7.799, 5.42, 17.224], [5.149, 0.809, 16.619], [10.643, 9.693, 13.223], [2.821, 7.888, 12.998], [6.06, 9.029, 19.973], [10.597, 6.999, 14.372], [7.218, 8.041, 17.157]]}, "run_times": ["melt and quench of 2 cells with the learned potential PET-MAD, 64 runs (183 atoms): 2,606 to 5,944 s each on 4 vCPUs (AMD EPYC, Intel Xeon).", "r²SCAN relaxation, 127 runs (183 atoms): 111 to 763 s each on 16 vCPUs (AMD EPYC, Intel Xeon).", "HSE06 single point, 4 runs (183 atoms): 611 to 882 s each on 16 vCPUs (AMD EPYC, Intel Xeon)."]}